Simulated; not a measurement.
{"formula": "TbZnSn2", "space_group": "P4/nmm", "property": "orbital make-up of the electronic states", "method": {"name": "r²SCAN, with Löwdin's projections of the states", "program": "our DFT code", "known_error": "In our tests on 61 crystals, our DFT code and VASP agreed within 0.05 eV on a centre and 1 point on a share nine times in ten, but another choice of orbitals often changes a share by 10 to 60% of itself, and typically moves a centre by 0.1 eV, or by 0.3 for an early metal's d and 0.7 for a metal's p."}, "notes": ["Our DFT code projects the states on free atoms' orbitals, made orthogonal by Löwdin's method, and our own script averages over energy, so counts and shares are approximate.", "A shell's centre is the mean energy of the middle 80% of its filled states, over all its element's atoms, and its marks are the means around their 10% and 90% points. Its count includes its share of the bonds, so a formally empty shell has one too.", "In our tests against measurement (in arXiv:1505.05245 and arXiv:2007.11150), r²SCAN put the d states of Zn and Cd 1.6 to 3.2 eV too high.", "Energies are from the Fermi level, and states are counted down to −17 eV. A shell may have gaps between its marks, so its centre is a mean and needn't be a level. Weight in a distant band can pull a mark far out, and the centre too.", "Densities of states are of both spins, and are converged to about 5%, except beside narrow peaks and in dips. Those at the Fermi level are averaged over about 0.1 eV, so beside a steep edge they take in its tail.", "The rest of the states lies in shells that aren't named, such as most elements' outer s, or in no orbital, as between the atoms. Most metals' empty p shells aren't projected on, so their neighbours' counts and shares take in part of that weight.", "The d shell of Tb is wide enough to take in part of the neighbours' states, so its weight in the filled states and at the Fermi level can be too high.", "These states are calculated without spin–orbit coupling, which would split Sn 5p.", "The remaining notes are on the crystal's structure and ground state.", "Tb is calculated as trivalent, with its 4f electrons held in the core, so their moment and levels are left out. Its PAW file is pslibrary's, regenerated with an added f projector that was set by agreement with VASP.", "r²SCAN puts grey tin, the reference for Sn, about 0.1 eV per atom too far below white tin, the metal (against the real difference in Mehl et al., arXiv:2010.07168). So a metal's formation energy can be about 0.1 eV too high for each Sn atom, as our fit to measured intermetallics also finds, with a wide scatter. That changes its energy above the hull only where elemental Sn is a competing phase.", "The ground state's values with spin–orbit coupling are our DFT code's without it, plus the changes that VASP finds in r²SCAN, since our DFT code can't add it with our PAW files that hold 4f electrons in the core."], "values": {"filled_shells": {"Tb 5d": {"electrons_per_atom": 2.5, "centre_eV": -2.32, "lower_mark_eV": -7.1, "upper_mark_eV": -0.4}, "Zn 3d": {"electrons_per_atom": 10.0, "centre_eV": -7.74, "lower_mark_eV": -8.1, "upper_mark_eV": -7.4}, "Sn 5s": {"electrons_per_atom": 1.5, "centre_eV": -7.35, "lower_mark_eV": -9.5, "upper_mark_eV": -3.3}, "Sn 5p": {"electrons_per_atom": 2.9, "centre_eV": -2.67, "lower_mark_eV": -6.6, "upper_mark_eV": -0.7}}, "states_at_the_fermi_level_per_eV_per_atom": 0.38, "mean_states_per_eV_per_atom_in_ranges_from_the_fermi_level": {"−1.5 to 0 eV": 0.48, "−0.3 to 0 eV": 0.41, "0 to 0.3 eV": 0.34, "0 to 1.5 eV": 0.26}, "shares_at_the_fermi_level_percent": {"Sn 5p": 44, "Tb 5d": 40, "Sn 5s": 5, "Zn 3d": 1, "the rest": 10}, "states_at_the_fermi_level_per_eV_per_atom_of_its_element": {"Tb 5d": 0.61, "Zn 3d": 0.01, "Sn 5s": 0.04, "Sn 5p": 0.34}}, "structure": {"origin_choice": 2, "cell": {"a": 4.333, "c": 9.889}, "sites": [["Tb", "2c", 0.25, 0.25, 0.2493], ["Zn", "2a", 0.75, 0.25, 0], ["Sn", "2b", 0.75, 0.25, 0.5], ["Sn", "2c", 0.25, 0.25, 0.8223]], "relaxed_in": "r²SCAN", "starting_structure": "a calculated one from the Materials Project"}, "ground_state": {"method": "r²SCAN", "program": "our DFT code", "energy_above_hull_meV_per_atom": 27, "magnetic_order_without_4f_moments": "none"}, "notes_on_the_results": {"notes": ["Within 1.5 eV of the Fermi level the density of states, per eV and atom and averaged over about 0.1 eV, is highest (0.60) at the lower end of that range. Within 1.5 eV of the Fermi level it is lowest (0.21) at +0.85 eV."]}, "run_times": {"this_property": ["Our DFT code, r²SCAN single point with density of states (8 atoms, 256 k-points, 1,575-point k-mesh for the density of states): 18 s on 16 vCPUs (AMD EPYC)."]}}